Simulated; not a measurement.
{"formula": "RhPdCu3", "space_group": "Cm", "property": "orbital make-up of the electronic states", "method": {"name": "r²SCAN, with Löwdin's projections of the states", "program": "our DFT code", "known_error": "In our tests on 61 crystals, our DFT code and VASP agreed within 0.05 eV on a centre and 1 point on a share nine times in ten, but another choice of orbitals often changes a share by 10 to 60% of itself, and typically moves a centre by 0.1 eV, or by 0.3 for an early metal's d and 0.7 for a metal's p."}, "notes": ["Our DFT code projects the states on free atoms' orbitals, made orthogonal by Löwdin's method, and our own script averages over energy, so counts and shares are approximate.", "A shell's centre is the mean energy of the middle 80% of its filled states, over all its element's atoms, and its marks are the means around their 10% and 90% points. Its count includes its share of the bonds, so a formally empty shell has one too.", "Energies are from the Fermi level, and states are counted down to −12 eV. A shell may have gaps between its marks, so its centre is a mean and needn't be a level. Weight in a distant band can pull a mark far out, and the centre too.", "Densities of states are of both spins, and are converged to about 5%, except beside narrow peaks and in dips. Those at the Fermi level are averaged over about 0.1 eV, so beside a steep edge they take in its tail.", "The rest of the states lies in shells that aren't named, such as most elements' outer s, or in no orbital, as between the atoms. Most metals' empty p shells aren't projected on, so their neighbours' counts and shares take in part of that weight."], "values": {"filled_shells": {"Rh 4d": {"electrons_per_atom": 8.4, "centre_eV": -2.54, "lower_mark_eV": -5.0, "upper_mark_eV": -0.4}, "Pd 4d": {"electrons_per_atom": 9.4, "centre_eV": -2.91, "lower_mark_eV": -5.0, "upper_mark_eV": -0.8}, "Cu 3d": {"electrons_per_atom": 9.8, "centre_eV": -2.55, "lower_mark_eV": -4.1, "upper_mark_eV": -1.2}}, "states_at_the_fermi_level_per_eV_per_atom": 0.64, "mean_states_per_eV_per_atom_in_ranges_from_the_fermi_level": {"−1.5 to 0 eV": 1.42, "−0.3 to 0 eV": 0.89, "0 to 0.3 eV": 0.47, "0 to 1.5 eV": 0.37}, "shares_at_the_fermi_level_percent": {"Rh 4d": 49, "Cu 3d": 19, "Pd 4d": 17, "the rest": 15}, "states_at_the_fermi_level_per_eV_per_atom_of_its_element": {"Rh 4d": 1.58, "Pd 4d": 0.54, "Cu 3d": 0.2}}, "structure": {"cell": {"a": 13.705, "b": 2.689, "c": 7.167, "beta": 105.29}, "sites": [["Rh", "2a", 0, 0, 0], ["Rh", "2a", 0.4006, 0, 0.7041], ["Pd", "2a", 0.1962, 0, 0.6047], ["Pd", "2a", 0.7981, 0, 0.3782], ["Cu", "2a", 0.1936, 0, 0.085], ["Cu", "2a", 0.4021, 0, 0.1945], ["Cu", "2a", 0.5979, 0, 0.3006], ["Cu", "2a", 0.5974, 0, 0.7972], ["Cu", "2a", 0.7983, 0, 0.9118], ["Cu", "2a", 0.9981, 0, 0.4932]], "relaxed_in": "r²SCAN", "starting_structure": "a calculated one from the Alexandria database"}, "ground_state": {"method": "r²SCAN", "program": "our DFT code", "energy_above_hull_meV_per_atom": 69, "magnetic_order": "none"}, "notes_on_the_results": {"notes": ["Within 1.5 eV of the Fermi level the density of states, per eV and atom and averaged over about 0.1 eV, is highest (2.38) at the lower end of that range. Within 1.5 eV of the Fermi level it is lowest (0.28) at +1.25 eV."]}, "run_times": {"this_property": ["Our DFT code, r²SCAN single point with density of states (10 atoms, 845 k-points, 6,250-point k-mesh for the density of states): 2.5 min on 16 vCPUs (AMD EPYC)."]}}